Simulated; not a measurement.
{"formula": "SmAuSb2", "space_group": "P4/nmm", "property": "optical response and colour of a metal", "method": {"name": "r²SCAN+rVV10", "program": "our DFT code", "known_error": "In our tests on 21 metals, its reflectance near 633 nm missed the measured one by 4 percentage points in the median, but by 19 to 28 in copper, TiN and AuAl₂, and in an earlier test by 38 in VN."}, "notes": ["The spectrum is that of independent particles, without local fields or spin–orbit coupling. The free electrons' damping isn't calculated, but taken as 0.1 eV. The transitions between bands are smeared by 0.1 eV, and their lifetimes, which would smooth peaks and dips, are left out.", "A reflectance is a flat surface's at normal incidence, and the colour is that of its mirror reflection in daylight. They and ε are means over polarisations. The film is free-standing and has that mean ε, and the sunlight is AM1.5G. The sphere is far smaller than the wavelength, and a value for a range is a mean over photon energy. The dip is the lowest clear local minimum from 390 to 750 nm, and its place is only rough.", "The lowest plasmon is taken as the first energy at which ε₁ rises through zero with an ε₂ under 2, or under 5 if that zero is sharp. The strongest peak of energy loss can lie far higher. Over 8 eV ε₁ often grazes zero, so the plasmon can be many eV wide, and another zero could have counted. Its energy hasn't been tested against measurement.", "The remaining notes are on the crystal's structure and ground state.", "Sm is calculated as trivalent, with its 4f electrons held in the core, so their moment and levels are left out. Its PAW file is pslibrary's, regenerated with an added f projector that was set by agreement with VASP.", "The ground state's values with spin–orbit coupling are our DFT code's without it, plus the changes that VASP finds in r²SCAN, since our DFT code can't add it with our PAW files that hold 4f electrons in the core."], "values": {"unscreened_plasma_energy_of_free_electrons_eV": 4.84, "least_unscreened_plasma_energy_over_polarisations_eV": 2.5, "polarisation_of_plasmon_and_onset": "across c", "lowest_plasmon_eV": 14.56, "interband_onset_eV": null, "reflectance_percent": {"450 nm": 57, "550 nm": 55, "633 nm": 54, "650 nm": 53}, "permittivity_at_633_nm": {"ε1": 5.5, "ε2": 24}, "dip_in_reflectance": {"wavelength_nm": 670, "reflectance_percent": 53}, "interband_ε2": {"0.5 eV": 23, "0.75 eV": 23, "1 eV": 19, "1.25 eV": 20, "1.5 eV": 21, "2 eV": 24, "3 eV": 17, "5 eV": 7.2}, "colour_CIELAB": {"L*": 79, "a*": -1, "b*": -1, "C*": 1}, "sunlight_absorbed_by_an_opaque_piece_percent": 42, "daylight_through_a_10_nm_film_percent": 19, "width_of_hyperbolic_range_eV": 0.04, "absorption_of_a_small_sphere_in_water_um2_per_um3": {"400 to 700 nm": 12, "700 to 1350 nm": 5.0}, "mean_interband_ε2_from_800_to_2500_nm": 21}, "structure": {"origin_choice": 2, "cell": {"a": 4.365, "c": 10.275}, "sites": [["Sm", "2c", 0.25, 0.25, 0.2568], ["Au", "2a", 0.75, 0.25, 0], ["Sb", "2b", 0.75, 0.25, 0.5], ["Sb", "2c", 0.25, 0.25, 0.8219]], "relaxed_in": "r²SCAN+rVV10", "starting_structure": "a calculated one from the Materials Project"}, "ground_state": {"method": "r²SCAN+rVV10", "program": "our DFT code", "energy_above_hull_meV_per_atom": 41, "magnetic_order_without_4f_moments": "none"}, "notes_on_the_results": {"notes": ["The free electrons' plasma energy is 4.84 eV (5.7 across c and 2.5 along c). The plasmon is given for light polarised across c, where the crystal conducts best. That polarisation's ε₁ first rises through zero at 1.51 eV, but with an ε₂ of 21 that is too damped to count as a plasmon. The lowest zero that is sharp, or has little loss, is the plasmon at 14.56 eV.", "Up to 8 eV, the mean ε₂ of the transitions between bands has a local peak of 24 at 2.1 eV. For light polarised across c, the ε₂ of the transitions between bands is already over 1 at 0.3 eV, the lowest energy that is looked at, so no onset is given. A clear window, in which it stays under 1 just above the plasmon, is looked for only where the plasmon lies under 5 eV.", "At 633 nm, depending on the polarisation, it reflects 55% across c and 52% along c, a contrast of 3 points.", "The absorption of a small sphere of it in water has no strong, clear peak between 0.5 and 5 eV, but rises to 73 μm² per μm³ by 5 eV. The sphere's plasmon needs ε₁ near −3.5 and a small ε₂.", "From 0.51 eV to 1.50 eV, ε₁ is negative for one polarisation and positive for another, and that is the widest of several such stretches. But to count as hyperbolic it has to be larger in size than ε₂ in both, and no such range is 0.05 eV wide. Within that stretch it comes nearest at 0.81 eV, where ε is −34 + 32i across c and 13 + 12i along c.", "r²SCAN+rVV10 puts the filled d bands of Au too high, so any transitions from them begin too low, in a true metal by some tenths of an eV. The 4f electrons of Sm are held in the core, so every transition from or to them is missing.", "The remaining notes are on the crystal's structure and ground state.", "Only estimates put some other structures of this formula higher, so one may still be lower. They rest on stored DFT results in VASP's r²SCAN, shifted by a fit to the scale of our DFT code's r²SCAN+rVV10. Only the shift depends on structures that a learned potential relaxed."]}, "run_times": {"this_property": ["Our DFT code, r²SCAN+rVV10 single point with independent-particle optics (8 atoms, 294 k-points, 65 empty bands): 19 min on 4 vCPUs (AMD EPYC)."]}}